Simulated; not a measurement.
{"formula": "La4Br5Cl", "space_group": "C2/m", "property": "Bader charges", "method": {"name": "r²SCAN+rVV10, with Bader's analysis of the density", "program": "our DFT code", "known_error": "In our tests on over 100 crystals, our DFT code's and VASP's mean charges of an element differed by 0.01 e in the median, and by about 0.3 e at most, in perchlorates, where our DFT code's match a calculation with all the electrons."}, "notes": ["Sites are numbered by element in the order of the structure's list, and are given only where an element's atoms differ by 0.05 e or more.", "A Bader charge is not an oxidation state: in a salt it's usually smaller, and in an alloy it also counts how the atoms share the space.", "Our own script averages the atoms' charges, and gives any maximum of the density on a bond between two like atoms of a non-metal or metalloid to those atoms.", "Electrons between the atoms, as in an electride, count as an atom's unless the density has a maximum there."], "structure": {"cell": {"a": 18.686, "b": 3.957, "c": 8.733, "beta": 107.2}, "sites": [["La", "4i", 0.1572, 0, 0.5743], ["La", "4i", 0.497, 0, 0.7299], ["Br", "2a", 0, 0, 0], ["Br", "4i", 0.3281, 0, 0.6924], ["Br", "4i", 0.3337, 0, 0.1518], ["Cl", "2c", 0, 0, 0.5]], "relaxed_in": "r²SCAN+rVV10", "starting_structure": "a calculated one from the Alexandria database"}, "values": {"mean_charges_e": {"La": 1.31, "Br": -0.79, "Cl": -1.28}, "charges_of_unlike_sites_e": {"Br1": -0.81, "Br2": -0.82, "Br3": -0.75}, "mean_basin_volumes_Å3": {"La": 25.4, "Br": 36.5, "Cl": 22.9}}, "ground_state": {"method": "r²SCAN+rVV10", "program": "our DFT code", "energy_above_hull_meV_per_atom": 45, "magnetic_order": "none"}, "run_times": {"this_property": ["Our DFT code, r²SCAN+rVV10 single point with Bader charges (10 atoms, 360 k-points): 19 s on 16 vCPUs (AMD EPYC)."]}}